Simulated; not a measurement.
{"material": "amorphous SiO₂/largely crystalline HfO₂ with an oxide layer of 50% Mo and 50% Y", "family": "dipole layers between amorphous silica and largely crystalline hafnia", "design": {"dopant": "Y", "codopant": "Mo", "share": 50}, "added_cations_1e14_per_cm2": {"Mo": 3.63, "Y": 3.63}, "method": "Learned potentials made this structure. NEP89 quenched the two films, and PET-MAD relaxed them, and then, with every mass set to 25 u, melted the middle of the stack at 5000 K, held it at 3200 K for 4.5 ps, cooled it to 1400 K in 9 ps and then to 100 K, and relaxed it. r²SCAN at 500 eV (PAW, Γ point, dipole correction) then relaxed it for up to 12 steps, towards 0.12 eV/Å. Atoms tagged 0 stayed where the potentials put them, and those tagged 2 moved as one body. The undoped stacks' and crystalline oxides' values were calculated beforehand in the DFT code, with the same PAW files. A threshold shift is the vacuum step of a blank, which is the same stack with a layer of HfO₂, less this stack's.", "check_against_measurements": "This method missed its check: for six elements, differences between mean shifts were 0.32 V off, where 0.25 was allowed and predicting no change gives 0.44. That supports a large change's direction, and not its size. The other quantities are unchecked. No measured shift was compared for Mo. Measured with Y alone, in other stacks: −0.14 V for 0.1 nm of its oxide, and −0.22 V for 0.7 nm (Zheng et al., IEEE Transactions on Electron Devices, 2022).", "limits": "There is no silicon channel, gate metal or fixed charge, and the layer was put at the interface by hand. The potentials have no explicit long-range electrostatics. PET-MAD's energies favour large dipoles more than r²SCAN's do, so it probably exaggerates differences between layers. The slab's free faces can set its gap. The melt's height is fixed by an assumed volume for each oxide, which the added thickness mostly repeats.", "note": "This is one small glass. Its step scatters from glass to glass by 0.6 to 1.2 V, depending on the layer, so only the mean of many is a prediction. A state's shares are as the DFT code divides it among the atoms, and another division would give other shares.", "zero_of_the_shifts": "The blank only adds HfO₂ to HfO₂, which should shift nothing, yet its vacuum step lies 0.26 ± 0.05 V from that of the stack with no layer, for an unknown cause. So the zero of these shifts is unsure by about that much, and those from the blank were mostly more negative than the measured ones. This layer's mean shift is negative from the blank and positive from the stack with no layer, so the calculation doesn't show which way it moves a threshold.", "threshold_shift_of_all_cells_V": {"mean": -0.226, "standard_error": 0.074, "cells": 128, "mean_from_the_stack_with_no_layer": 0.039}, "r2SCAN": {"vacuum_step_hafnia_less_silica_eV": -1.009, "slab_gap_eV": 1.98, "highest_filled_state_shares": {"Si": 0.0, "O": 0.94, "Hf": 0.06, "Mo": 0.0, "Y": 0.0}, "lowest_empty_state_shares": {"Si": 0.01, "O": 0.39, "Hf": 0.02, "Mo": 0.58, "Y": 0.01}, "threshold_shift_V": -0.152, "largest_force_left_eV_per_angstrom": 0.363, "dopants": {"Mo": {"effective_coordination_number": 4.49, "oxygen_bond_angstrom": 1.823, "share_of_its_oxygens_on_Si": 0.26, "share_of_its_oxygens_on_Hf": 0.37}, "Y": {"effective_coordination_number": 5.73, "oxygen_bond_angstrom": 2.27, "share_of_its_oxygens_on_Si": 0.11, "share_of_its_oxygens_on_Hf": 0.63}}, "Si_O_Si_bridges": 44, "oxygens_on_one_Si": 8, "O_O_bonds": 0}, "structure_from_the_learned_potentials": {"cell_angstrom": [10.5, 10.5, 30.0], "elements": "Si Si O O Si O Si O Si Si O O O O O O Si O O Si O O Si O O O O O Si O O O O Si O O Si Si O O Si O Si Si O O Si Si O O O O O O Si O O O O O O O Si O O Si O Si Si O O Si O O O O O O Hf O Hf O O O Hf O O O O O O O Hf O O Hf O O O Hf O Hf Hf Hf Hf O Hf O Hf Hf O Hf O O O O O Hf O O Hf Hf O O Hf Hf O O O O O O O O O Hf Hf O O O Hf O Hf Hf O O Mo O Mo O O O Y O O Y Y O O Mo O O O Mo Y O O O O O", "tags": "01010000111000011101111001001111111001100001110001010110001110011110111022211112211121111122122211112122122121122121211221212111121112221121111211111111111111111111111111", "positions_angstrom": [[4.026, 0.804, 6.105], [8.646, 4.407, 13.654], [7.85, 9.579, 5.259], [5.82, 6.554, 12.487], [6.425, 9.243, 6.016], [7.815, 1.216, 8.472], [9.622, 6.257, 5.934], [5.628, 2.714, 8.752], [4.224, 6.818, 12.664], [2.607, 2.594, 10.698], [1.035, 5.761, 11.693], [0.784, 2.546, 5.414], [5.471, 4.987, 5.465], [0.204, 5.222, 5.234], [9.85, 6.064, 7.553], [7.986, 6.58, 9.728], [7.198, 2.542, 9.206], [1.646, 9.886, 9.361], [6.724, 6.075, 7.526], [7.138, 5.454, 8.938], [10.305, 4.514, 9.728], [3.624, 3.762, 10.222], [0.268, 4.402, 11.294], [9.876, 7.841, 5.587], [8.093, 5.905, 5.424], [3.917, 0.955, 14.348], [2.8, 4.302, 5.353], [1.184, 4.244, 7.426], [7.224, 7.134, 13.017], [7.404, 2.409, 10.801], [1.651, 6.212, 9.184], [2.207, 1.908, 9.312], [7.505, 3.297, 13.375], [4.715, 4.032, 9.063], [5.717, 5.157, 9.673], [3.598, 0.368, 7.638], [8.024, 10.09, 8.382], [2.045, 6.6, 10.746], [3.562, 6.336, 11.253], [4.524, 2.376, 5.949], [1.084, 0.961, 5.717], [5.212, 10.276, 5.632], [9.383, 9.387, 5.828], [8.538, 7.962, 10.364], [9.593, 4.214, 12.347], [3.288, 1.547, 11.733], [1.238, 4.073, 5.815], [2.177, 0.593, 8.427], [4.113, 4.438, 7.606], [5.704, 1.699, 12.615], [6.049, 7.687, 5.618], [1.877, 8.153, 11.154], [2.629, 0.649, 5.236], [7.957, 9.379, 9.821], [7.276, 2.033, 12.378], [6.734, 9.429, 7.619], [9.28, 9.691, 7.434], [1.032, 0.646, 7.305], [7.854, 3.984, 8.754], [1.294, 3.164, 11.415], [10.116, 8.136, 10.05], [10.432, 10.447, 5.136], [4.257, 4.004, 6.048], [0.868, 9.408, 14.097], [8.049, 5.916, 13.639], [0.804, 9.16, 10.526], [5.18, 9.684, 15.892], [0.467, 5.274, 8.446], [4.166, 1.902, 13.059], [8.165, 7.89, 11.932], [3.96, 8.296, 13.17], [6.55, 6.152, 5.932], [5.5, 9.725, 24.053], [7.965, 8.306, 22.71], [2.95, 9.848, 24.166], [6.618, 2.871, 20.174], [1.484, 4.594, 18.335], [0.234, 1.148, 22.133], [0.161, 4.923, 16.389], [10.473, 9.876, 24.209], [9.801, 1.302, 23.856], [9.454, 8.623, 18.306], [0.208, 8.125, 22.122], [9.3, 4.244, 15.112], [9.568, 4.639, 23.723], [4.107, 3.057, 19.835], [9.482, 6.416, 19.905], [10.033, 6.743, 16.413], [9.384, 2.986, 20.155], [0.228, 4.739, 22.049], [3.061, 6.506, 24.094], [7.989, 4.454, 22.539], [5.261, 1.232, 19.925], [0.565, 2.965, 24.002], [8.434, 6.331, 24.184], [6.721, 9.91, 22.483], [6.596, 6.435, 20.679], [5.048, 4.365, 15.414], [5.446, 4.689, 22.13], [2.722, 6.448, 18.587], [5.529, 1.25, 22.247], [5.219, 8.074, 19.932], [4.204, 8.188, 23.604], [1.894, 2.961, 22.477], [7.924, 9.985, 18.87], [2.717, 8.215, 22.19], [1.606, 9.912, 22.56], [4.2, 9.941, 20.008], [4.256, 1.002, 23.857], [10.49, 1.194, 19.991], [5.378, 8.331, 21.96], [9.626, 7.981, 23.761], [0.374, 6.391, 24.065], [6.698, 10.233, 20.498], [2.795, 4.753, 22.249], [1.437, 2.92, 20.384], [5.782, 1.692, 24.864], [5.492, 4.729, 20.123], [9.37, 9.964, 20.372], [8.652, 2.911, 24.565], [6.93, 6.28, 22.666], [0.061, 4.66, 19.926], [8.04, 0.821, 23.135], [9.448, 4.394, 17.958], [4.324, 4.889, 23.758], [0.074, 8.195, 19.969], [0.186, 10.218, 11.589], [3.89, 8.101, 18.297], [6.878, 0.939, 15.063], [3.481, 2.966, 23.927], [1.435, 9.872, 20.368], [1.475, 6.382, 20.332], [1.401, 8.043, 18.424], [5.553, 6.718, 24.04], [2.734, 1.097, 22.335], [1.688, 6.416, 22.495], [7.923, 2.856, 18.646], [6.537, 1.058, 18.31], [6.013, 4.244, 24.544], [4.1, 6.308, 20.09], [2.603, 2.759, 18.513], [6.801, 8.233, 18.772], [2.675, 9.834, 18.556], [6.842, 2.759, 23.625], [7.784, 9.374, 16.774], [4.496, 5.104, 17.968], [5.926, 4.859, 16.86], [1.379, 1.151, 18.495], [2.972, 4.519, 14.99], [3.128, 3.12, 16.479], [9.041, 9.847, 14.735], [2.095, 9.685, 16.577], [3.041, 9.514, 14.606], [8.358, 0.84, 12.662], [6.796, 6.287, 16.375], [5.033, 1.624, 16.282], [0.024, 8.898, 16.273], [3.909, 1.116, 18.135], [3.63, 3.328, 13.62], [10.039, 0.094, 13.357], [3.534, 5.882, 13.87], [2.411, 5.746, 16.326], [6.961, 4.872, 18.634], [6.882, 9.711, 15.316], [8.278, 6.691, 18.094], [1.301, 4.152, 14.673], [9.108, 1.166, 18.416], [6.899, 8.311, 14.108], [0.214, 1.532, 13.89], [6.728, 3.171, 16.866]]}, "structure_after_r2SCAN": {"cell_angstrom": [10.5, 10.5, 30.0], "elements": "Si Si O O Si O Si O Si Si O O O O O O Si O O Si O O Si O O O O O Si O O O O Si O O Si Si O O Si O Si Si O O Si Si O O O O O O Si O O O O O O O Si O O Si O Si Si O O Si O O O O O O Hf O Hf O O O Hf O O O O O O O Hf O O Hf O O O Hf O Hf Hf Hf Hf O Hf O Hf Hf O Hf O O O O O Hf O O Hf Hf O O Hf Hf O O O O O O O O O Hf Hf O O O Hf O Hf Hf O O Mo O Mo O O O Y O O Y Y O O Mo O O O Mo Y O O O O O", "tags": "01010000111000011101111001001111111001100001110001010110001110011110111022211112211121111122122211112122122121122121211221212111121112221121111211111111111111111111111111", "positions_angstrom": [[4.026, 0.804, 6.105], [8.736, 4.28, 13.592], [7.85, 9.579, 5.259], [5.82, 6.261, 12.42], [6.425, 9.243, 6.016], [7.815, 1.216, 8.472], [9.622, 6.257, 5.934], [5.628, 2.714, 8.752], [4.211, 6.479, 12.545], [2.691, 2.579, 10.751], [1.064, 5.771, 11.631], [0.784, 2.546, 5.414], [5.471, 4.987, 5.465], [0.204, 5.222, 5.234], [9.85, 6.064, 7.553], [8.053, 6.558, 9.68], [7.211, 2.552, 9.179], [1.67, 9.811, 9.27], [6.724, 6.075, 7.526], [7.171, 5.445, 8.915], [10.361, 4.458, 9.708], [3.66, 3.751, 10.215], [0.338, 4.377, 11.263], [9.876, 7.841, 5.587], [8.093, 5.905, 5.424], [4.127, 0.594, 14.247], [2.8, 4.302, 5.353], [1.184, 4.244, 7.426], [7.181, 6.934, 12.971], [7.488, 2.455, 10.765], [1.622, 6.257, 9.123], [2.232, 1.83, 9.413], [7.624, 3.119, 13.369], [4.737, 4.041, 9.053], [5.76, 5.144, 9.664], [3.598, 0.368, 7.638], [8.024, 10.09, 8.382], [2.064, 6.612, 10.667], [3.609, 6.32, 11.038], [4.524, 2.376, 5.949], [1.084, 0.961, 5.717], [5.212, 10.276, 5.632], [9.383, 9.387, 5.828], [8.534, 7.942, 10.367], [9.63, 4.144, 12.256], [3.408, 1.618, 11.835], [1.238, 4.073, 5.815], [2.177, 0.593, 8.427], [4.113, 4.438, 7.606], [5.903, 1.388, 12.467], [6.049, 7.687, 5.618], [1.938, 8.152, 11.129], [2.629, 0.649, 5.236], [7.969, 9.362, 9.817], [7.424, 1.911, 12.291], [6.734, 9.429, 7.619], [9.28, 9.691, 7.434], [1.032, 0.646, 7.305], [7.874, 3.978, 8.697], [1.391, 3.175, 11.471], [10.126, 8.145, 10.153], [10.432, 10.447, 5.136], [4.257, 4.004, 6.048], [0.996, 9.342, 14.016], [8.075, 5.759, 13.583], [0.868, 9.157, 10.494], [5.45, 9.502, 16.019], [0.467, 5.274, 8.446], [4.446, 1.679, 13.085], [8.053, 7.788, 11.9], [3.926, 7.829, 13.326], [6.55, 6.152, 5.932], [5.789, 9.555, 23.929], [8.254, 8.136, 22.586], [3.239, 9.679, 24.042], [6.891, 2.692, 20.108], [1.784, 4.431, 18.214], [0.514, 0.99, 22.009], [0.368, 4.76, 16.302], [10.762, 9.707, 24.085], [10.09, 1.132, 23.732], [9.679, 8.406, 18.253], [0.501, 7.957, 22.009], [9.53, 4.166, 14.979], [9.857, 4.47, 23.599], [4.384, 2.91, 19.735], [9.79, 6.222, 19.884], [10.296, 6.591, 16.362], [9.626, 2.811, 20.026], [0.521, 4.544, 21.936], [3.35, 6.336, 23.97], [8.278, 4.284, 22.415], [5.524, 1.08, 19.817], [0.854, 2.795, 23.878], [8.723, 6.162, 24.06], [7.01, 9.74, 22.359], [6.944, 6.282, 20.486], [5.094, 5.155, 15.301], [5.74, 4.578, 21.997], [3.013, 6.288, 18.542], [5.818, 1.08, 22.123], [5.485, 7.97, 19.809], [4.493, 8.019, 23.48], [2.183, 2.791, 22.353], [8.198, 9.835, 18.745], [3.006, 8.046, 22.066], [1.895, 9.742, 22.436], [4.434, 9.796, 19.925], [4.545, 0.832, 23.733], [10.75, 1.032, 19.865], [5.684, 8.146, 21.846], [9.916, 7.811, 23.637], [0.663, 6.222, 23.941], [6.938, 10.046, 20.354], [3.084, 4.584, 22.125], [1.703, 2.761, 20.27], [6.071, 1.523, 24.74], [5.764, 4.609, 19.98], [9.622, 9.808, 20.265], [8.941, 2.742, 24.441], [7.219, 6.111, 22.542], [0.361, 4.472, 19.827], [8.329, 0.652, 23.011], [9.718, 4.226, 17.877], [4.613, 4.72, 23.634], [0.334, 8.022, 19.882], [0.391, 10.3, 11.537], [4.138, 7.964, 18.196], [7.021, 0.667, 14.846], [3.77, 2.796, 23.803], [1.683, 9.727, 20.258], [1.762, 6.162, 20.245], [1.679, 7.853, 18.405], [5.842, 6.548, 23.916], [3.023, 0.928, 22.211], [1.977, 6.246, 22.371], [8.159, 2.709, 18.559], [6.802, 0.981, 18.175], [6.302, 4.075, 24.42], [4.372, 6.216, 20.061], [2.9, 2.606, 18.423], [7.024, 8.118, 18.575], [2.889, 9.664, 18.465], [7.131, 2.589, 23.501], [8.197, 9.356, 16.628], [4.808, 5.091, 17.954], [6.12, 4.812, 16.667], [1.641, 1.021, 18.379], [3.202, 4.313, 14.951], [3.681, 3.059, 16.507], [9.068, 9.45, 14.38], [2.16, 9.489, 16.527], [3.112, 9.257, 14.603], [8.533, 0.744, 12.486], [7.283, 6.066, 16.348], [5.25, 1.416, 16.169], [0.038, 8.74, 16.142], [4.153, 0.929, 18.049], [4.36, 3.042, 13.971], [10.136, -0.018, 13.283], [3.34, 5.328, 13.413], [2.609, 5.613, 16.142], [7.212, 4.605, 18.507], [7.059, 9.479, 15.26], [8.476, 6.47, 18.176], [1.608, 3.624, 14.882], [9.377, 1.003, 18.294], [6.802, 8.054, 14.104], [0.137, 1.393, 14.051], [6.757, 3.111, 16.508]]}, "run_times": ["melt and quench of 2 cells with the learned potential PET-MAD, 64 runs (170 atoms): 2,051 to 5,493 s each on 4 vCPUs (AMD EPYC, Intel Xeon).", "r²SCAN relaxation, 128 runs (170 atoms): 131 to 1,350 s each on 16 vCPUs (AMD EPYC, Intel Xeon).", "HSE06 single point, 4 runs (170 atoms): 487 to 845 s each on 16 vCPUs (AMD EPYC, Intel Xeon)."]}